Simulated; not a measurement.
{"formula": "PtSeS", "space_group": "R-3m", "property": "Bader charges", "method": {"name": "r²SCAN+rVV10, with Bader's analysis of the density", "program": "our DFT code", "known_error": "In our tests on over 100 crystals, our DFT code's and VASP's mean charges of an element differed by 0.01 e in the median, and by about 0.3 e at most, in perchlorates, where our DFT code's match a calculation with all the electrons."}, "notes": ["A Bader charge is not an oxidation state: in a salt it's usually smaller, and in an alloy it also counts how the atoms share the space.", "Our own script averages the atoms' charges, and gives any maximum of the density on a bond between two like atoms of a non-metal or metalloid to those atoms.", "The values leave out spin–orbit coupling."], "caution": "The crystal's structure or ground state is in some doubt; see the notes after the results.", "structure": {"cell": {"a": 3.619, "c": 33.196}, "sites": [["Pt", "6c", 0, 0, 0.0851], ["Se", "6c", 0, 0, 0.3782], ["S", "6c", 0, 0, 0.2115]], "relaxed_in": "r²SCAN+rVV10", "starting_structure": "a calculated one from the Open Quantum Materials Database"}, "values": {"mean_charges_e": {"Pt": 0.35, "Se": -0.07, "S": -0.28}, "mean_basin_volumes_Å3": {"Pt": 16.8, "Se": 23.5, "S": 22.5}}, "ground_state": {"method": "r²SCAN+rVV10", "program": "our DFT code", "energy_above_hull_meV_per_atom": 26, "magnetic_order": "none"}, "notes_on_the_results": {"notes": ["The remaining notes are on the crystal's structure and ground state.", "Another structure of this formula, one from the Materials Project in space group P3m1, lies 15 meV per atom below the crystal.", "At its size, the gap in r²SCAN+rVV10 is typically 20 to 40% too narrow, by our tests, and can be under half the real one."]}, "run_times": {"this_property": ["Our DFT code, r²SCAN+rVV10 single point with Bader charges (6 atoms, 432 k-points): 17 s on 4 vCPUs (AMD EPYC)."]}}